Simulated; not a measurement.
{"formula": "CaLa3Y3", "space_group": "P-1", "property": "magnetic ground state among collinear orders", "method": {"name": "r²SCAN", "program": "dft", "known_error": "On metals with no moment on V to Ni or in an f shell in our tests, it told rightly whether a magnet has a net moment or is an antiferromagnet in 4 of 7, gave moments to 7 of 18 that have no magnetic order, and made weak magnets' moments several times too large. Its competing phases and elements may have used any of our builds. Put on one zero, their energies agreed within 0.13 meV per atom in nine of ten, but about one magnetic run in fifty ended in another state."}, "notes": ["The moments are spins alone, and a site's is that within a sphere whose radius is about 0.4 of its atom's shortest bond.", "A label such as La1 counts that element's sites, in the structure's order."], "caution": "Some of these results are doubtful; see the notes after them.", "values": {"magnetic_order": "antiferromagnetic", "kind_of_order_is_decided_in_this_method": true, "net_moment_μB_per_formula_unit": 0.0, "site_moments_μB": {"Ca": [0.13, -0.13], "La1": [0.15, -0.15], "La2": [0.28, -0.28], "La3": [0.3, -0.3], "Y1": [0.19, -0.19], "Y2": [0.06, -0.06], "Y3": [0.27, -0.27]}, "list_of_orders": [{"order": "the ground state's order (spins opposed in all of the Y1–Y1 pairs at 3.59 Å, all of the La1–La1 pairs at 3.60 Å and all of the La1–Y3 pairs at 3.61 Å)", "energy_meV_per_magnetic_atom": -6.4}, {"order": "spins opposed in none of the Y1–Y1 pairs at 3.59 Å, all of the La1–La1 pairs at 3.60 Å, all of the La1–Y3 pairs at 3.61 Å, all of the Y2–Y3 pairs at 3.65 Å and all of the Y2–Y2 pairs at 5.18 Å", "energy_meV_per_magnetic_atom": -3.2}, {"order": "spins opposed in none of the Y1–Y1 pairs at 3.59 Å and all of the Y2–Y2 pairs at 5.18 Å (0.3 μB on only 2/3 of the La)", "energy_meV_per_magnetic_atom": -1.7}, {"order": "spins opposed in none of the Y1–Y1 pairs at 3.59 Å, all of the Y2–Y3 pairs at 3.65 Å and none of the Y2–Y2 pairs at 5.18 Å (0.1 μB on La and 0.3 μB on Y)", "energy_meV_per_magnetic_atom": 0}]}, "structure": {"cell": {"a": 6.527, "b": 8.853, "c": 9.603, "alpha": 85.25, "beta": 90.03, "gamma": 68.8}, "sites": [["Ca", "2i", 0.0491, 0.0772, 0.3233], ["La", "2i", 0.0981, 0.6362, 0.3932], ["La", "2i", 0.1999, 0.7783, 0.0406], ["La", "2i", 0.3785, 0.0744, 0.8177], ["Y", "2i", 0.2384, 0.3619, 0.1016], ["Y", "2i", 0.3336, 0.5024, 0.7486], ["Y", "2i", 0.4646, 0.2228, 0.4609]], "relaxed_in": "r²SCAN", "starting_structure": "a calculated one from the Alexandria database"}, "ground_state": {"method": "r²SCAN", "program": "dft", "energy_above_hull_meV_per_atom": 48}, "notes_on_the_results": {"notes": ["By their coarse meshes of k-points, the list's energies can be several meV off.", "Spins are opposed in all of the La1–Y3 pairs at 3.58 Å and in all of the La2–Y1 pairs at 3.60 Å. DFT often gives a metal weak moments that the real one lacks, so this one's may not be real.", "This is the lowest state found from 41 collinear starts. The list's distances and energies, per magnetic atom, are from rougher runs with fewer k-points, on the structure relaxed from parallel spins. With the two compared states relaxed and with the full k-points, this state lies 10.8 meV per magnetic atom below the state that parallel spins led to. Some spins of a parallel start turned over by themselves, so there is no relaxed parallel state to compare with. One of the rougher runs did end with its spins parallel (0.2 μB on only 2/3 of the La), at +0.5 on the list's scale. The list leaves out further states, from −0.3 up. The atoms that count as magnetic here are all of the La and 2/3 of the Y."]}}